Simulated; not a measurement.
{"formula": "NaLaSe2", "space_group": "R-3m", "property": "phonon spectrum", "method": {"name": "harmonic phonons by finite displacements in r²SCAN+rVV10", "program": "The DFT code for the forces and phonopy 4.13 for the interpolation, with our own scripts for the force constants and sums", "known_error": "In our tests of r²SCAN on insulators without moments, the highest optical frequency at Γ, without any longitudinal shift, was typically 1.3% from the measured one (91 crystals) and the entropy at 298 K 1.2% (62), with nine in ten within about 6 and 4%, but one soft polar mode was 30% too low."}, "notes": ["The force constants are from frozen waves at 8 distinct wavevectors, on a superlattice that is at least 16 Å across.", "The LO–TO splitting is from Born charges and ε∞ found by perturbation theory with r²SCAN.", "The optical frequencies at Γ are without the shift of the longitudinal modes.", "The sums over the modes are given whether or not the crystal survives to each temperature, and leave out anharmonicity and thermal expansion.", "An instability between the calculated wavevectors could be missed, as could a weak one to a uniform strain.", "The Debye temperature is that of a Debye spectrum with the same mean frequency, and can lie far from the usual one, which rests on the sound waves.", "The dispersion's lines are in the reciprocal axes of the conventional cell, and run from Γ up to the wave that doubles the primitive cell. A point with * is interpolated, which is least sure for the lowest branches, and can make a real mode imaginary. At ζ = 0 the longitudinal modes have their shift for that direction.", "Wavevectors q are in the reciprocal axes of the conventional cell.", "The remaining notes are on the crystal's structure and ground state.", "The gap in r²SCAN+rVV10 is typically 20 to 30% too narrow, by our tests."], "structure": {"cell": {"a": 4.351, "c": 20.517}, "sites": [["Na", "3a", 0, 0, 0], ["La", "3b", 0, 0, 0.5], ["Se", "6c", 0, 0, 0.2474]], "relaxed_in": "r²SCAN+rVV10", "starting_structure": "a calculated one from the Materials Project"}, "values": {"has_imaginary_modes": false, "highest_frequency_cm-1": 218, "optical_frequencies_at_gamma_cm-1": [111, 111, 122, 122, 137, 137, 143, 151, 184], "highest_longitudinal_frequency_at_gamma_cm-1": 218, "frequencies_at_zone_boundary_cm-1": {"q = (0, 0, 3/2)": [36, 36, 56, 96, 96, 128, 128, 128, 140, 140, 198, 202], "q = (0, 1/2, 1)": [55, 71, 100, 113, 119, 120, 128, 141, 144, 150, 159, 191], "q = (1/2, 0, 1/2)": [67, 72, 104, 106, 130, 130, 138, 138, 140, 142, 166, 172]}, "dispersion_cm-1": {"(ζ, 0, 0)": {"ζ = 0": [0, 0, 0, 111, 114, 122, 122, 137, 143, 151, 184, 218], "ζ = 3/8*": [62, 67, 101, 105, 124, 130, 132, 136, 139, 148, 157, 194], "ζ = 3/4": [41, 52, 79, 110, 120, 122, 140, 140, 141, 148, 168, 183], "ζ = 9/8*": [40, 41, 56, 97, 107, 128, 131, 136, 139, 143, 186, 202], "ζ = 3/2": [55, 71, 100, 113, 119, 120, 128, 141, 144, 150, 159, 191]}, "(ζ, ζ, 0)": {"ζ = 0": [0, 0, 0, 111, 114, 122, 122, 137, 143, 151, 184, 218], "ζ = 1/6*": [48, 63, 88, 110, 113, 130, 130, 135, 146, 150, 159, 200], "ζ = 1/4": [63, 85, 96, 116, 124, 126, 139, 140, 147, 148, 151, 179], "ζ = 1/3*": [63, 97, 97, 121, 126, 127, 132, 143, 144, 158, 159, 160], "ζ = 1/2": [55, 71, 100, 113, 119, 120, 128, 141, 144, 150, 159, 191]}, "(0, 0, ζ)": {"ζ = 0": [0, 0, 0, 111, 111, 122, 122, 137, 137, 151, 184, 208], "ζ = 3/8*": [13, 13, 20, 108, 108, 125, 125, 137, 137, 147, 186, 207], "ζ = 3/4*": [24, 24, 38, 102, 102, 128, 128, 138, 138, 139, 191, 206], "ζ = 9/8*": [33, 33, 51, 97, 97, 128, 128, 131, 139, 139, 196, 203], "ζ = 3/2": [36, 36, 56, 96, 96, 128, 128, 128, 140, 140, 198, 202]}}, "density_of_states": {"bin_width_cm-1": 20, "percent_of_modes": [0, 2, 8, 7, 8, 11, 28, 24, 5, 5, 2]}, "mean_frequency_cm-1": 123, "mean_frequency_by_element_cm-1": {"Na": 135, "La": 111, "Se": 123}, "debye_temperature_of_the_mean_frequency_K": 236, "widest_gap_cm-1": 0, "zero_point_energy_meV_per_atom": 22.9, "vibrational_free_energy_meV_per_atom": {"50 K": 22, "100 K": 17, "200 K": -8, "298 K": -44, "600 K": -199, "1000 K": -464}, "vibrational_entropy_J_per_K_mol_atoms": {"50 K": 5.1, "100 K": 15.5, "200 K": 30.5, "298 K": 40.0, "600 K": 57.1, "1000 K": 69.8}, "isochoric_heat_capacity_J_per_K_mol_atoms": {"50 K": 10.2, "100 K": 19.1, "200 K": 23.2, "298 K": 24.2, "600 K": 24.7, "1000 K": 24.9}, "isochoric_specific_heat_at_298_K_J_per_g_K": 0.302, "mean_on_site_force_constant_N_per_m": {"Na": 26, "La": 120, "Se": 76}, "rms_displacement_along_one_axis_at_298_K_Å": {"Na": 0.147, "La": 0.097, "Se": 0.103}, "rms_displacement_along_one_axis_at_0_K_Å": {"Na": 0.076, "La": 0.038, "Se": 0.045}, "rms_displacement_by_axis_at_298_K_Å": {"Na": {"c": 0.135, "perpendicular to c": 0.153}, "La": {"c": 0.116, "perpendicular to c": 0.087}, "Se": {"c": 0.107, "perpendicular to c": 0.1}}}, "ground_state": {"method": "r²SCAN+rVV10", "program": "dft", "energy_above_hull_meV_per_atom": 0, "magnetic_order": "none"}, "notes_on_the_results": {"notes": ["The zone's boundary is listed only where a wave doubles the cell. The softest mode there has 54% of its kinetic energy on La and 46% on Se, and moves the atoms mostly perpendicular to c. La moves furthest.", "The spectrum has no gap wider than 6 cm⁻¹."]}, "run_times": {"this_property": ["r²SCAN+rVV10 single point, 7 runs (4 atoms, 256 k-points): 9 to 22 s each on 4 vCPUs (AMD EPYC), summing to 2.1 min.", "r²SCAN+rVV10 single point, 27 runs: from 10 s (8 atoms, 128 k-points) to 32 s (16 atoms, 64 k-points) on 16 vCPUs (AMD EPYC), summing to 8.5 min.", "r²SCAN DFPT permittivity and Born charges with their ground state (4 atoms, 196 k-points, further k-points of its own for the field's response): 28 s on 4 vCPUs (AMD EPYC).", "phonopy, phonon spectrum and thermal properties from given force constants (4 atoms): 2 s on 4 vCPUs (AMD EPYC).", "phonopy, phonon density of states from given force constants (4 atoms): 2 s on 4 vCPUs (AMD EPYC).", "phonopy, phonon dispersion from given force constants (4 atoms): 2 s on 4 vCPUs (AMD EPYC).", "Together these used 2.5 vCPU-hours."]}}